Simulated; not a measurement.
{"formula": "MgCoSi2O6", "space_group": "C2/c", "property": "magnetic ordering temperature, exchange couplings and magnons", "method": {"name": "r²SCAN+U (U = 2.3 eV on Co) fit to collinear orders' energies, with a classical Monte Carlo", "program": "The DFT code and UppASD 6.0.2", "known_error": "On oxides and fluorides with a U it was mostly too low, and came within a quarter of the measured ordering temperature for 7 of 9 in our first test but only 1 of 11 in a second, where it gave 0.1 to 2 times the measured one, and it was far too high for a ferromagnetic iodide."}, "notes": ["The couplings are from the energies of collinear orders, with the relaxed crystal held. 15 runs were made, in cells of up to 40 atoms. The k-meshes have 24 to 45 points.", "The magnons are from linear spin-wave theory without anisotropy.", "The Curie–Weiss temperature is much rougher than an ordering temperature, and can have the wrong sign where couplings compete.", "A coupling's neighbours are the number of such pairs that an atom of its first site has, on average.", "With the same couplings, quantum spins S would have mean-field and Curie–Weiss temperatures (S + 1)/S times as large as these classical ones.", "With a U the couplings and magnons may still be too strong. Classical spins order too low, which can hide that in the temperature.", "The remaining notes are on the crystal's structure and ground state.", "In our tests on oxides, the gap in r²SCAN with a U missed measured ones by 0.5 eV on average, and was about as often too wide as too narrow.", "r²SCAN+U can choose the wrong magnetic order, or give one to a crystal that really has none."], "structure": {"cell": {"a": 10.072, "b": 8.788, "c": 5.342, "beta": 112.36}, "sites": [["Mg", "4e", 0, 0.2407, 0.25], ["Co", "4e", 0, 0.5964, 0.25], ["Si", "8f", 0.2068, 0.0896, 0.7038], ["O", "8f", 0.1197, 0.405, 0.1674], ["O", "8f", 0.1215, 0.2466, 0.6524], ["O", "8f", 0.1514, 0.026, 0.3869]], "relaxed_in": "r²SCAN+U (U = 2.3 eV on Co)", "starting_structure": "a calculated one from the Alexandria database"}, "values": {"neel_temperature_K": 12, "mean_field_temperature_K": 21, "curie_weiss_temperature_K": 12, "model_keeps_the_order": true, "magnon_bandwidth_meV": 6.6, "fastest_magnon_speed_km_per_s": 0.7, "slowest_magnon_speed_km_per_s": 0.55, "mean_spins_with_what_they_induce_μB": {"Co": 3.0}, "chief_couplings": [{"pair": "Co–Co", "distance_Å": 3.16, "neighbours": 2, "spins": "parallel", "J_meV": 2.16}, {"pair": "Co–Co", "distance_Å": 5.34, "neighbours": 2, "spins": "parallel", "J_meV": -0.02}, {"pair": "Co–Co", "distance_Å": 5.44, "neighbours": 2, "spins": "opposed", "J_meV": -0.19}, {"pair": "Co–Co", "distance_Å": 6.68, "neighbours": 4, "spins": "opposed", "J_meV": -0.22}, {"pair": "Co–Co", "distance_Å": 7.07, "neighbours": 2, "spins": "opposed", "J_meV": -0.01}]}, "ground_state": {"method": "r²SCAN+U", "program": "dft", "energy_above_hull_meV_per_atom": 25, "magnetic_order": "antiferromagnetic"}, "notes_on_the_results": {"notes": ["They are fitted to E = −Σ J e·e over pairs of unit vectors, so a positive J favours parallel spins. There are 6 couplings, out to 7.3 Å, which take in those of longer bonds. Of the couplings, 1 is too small to tell from none, and taken as none. The fit misses the energies by 0.01 meV per spin, where those energies span 5.2 meV per spin.", "All of one atom's couplings add up to: Co +5.55 meV. In such a sum each counts as positive where it favours this order. In the model, parallel spins lie 1.3 meV per spin above this order, with the structure held.", "In the model this order is stable against every small turn, so no spiral, canting or other order lies lower.", "The remaining notes are on the crystal's structure and ground state.", "The crystal lies 25 meV per atom above another structure of this formula, one from the Materials Project in space group Pbca."]}, "run_times": {"this_property": ["r²SCAN+U single point, 13 runs (40 atoms, spin-polarised): from 19 s (24 k-points) to 53 s (30 k-points) on 16 vCPUs, summing to 6.7 min.", "r²SCAN+U single point, 2 runs (20 atoms, 45 k-points, spin-polarised): 55 s each on 4 vCPUs (Intel Xeon).", "UppASD, classical Heisenberg Monte Carlo temperature scan with the model's ground state and spin waves (4 spins and 24 couplings per cell, supercells of some thousands of spins): 11 s on 16 vCPUs (Intel Xeon).", "Together these used 2.0 vCPU-hours."]}}